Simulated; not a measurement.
{"formula": "Ag6MnGeS8", "space_group": "F-43m", "property": "Bader charges", "method": {"name": "r²SCAN, with Bader's analysis of the density", "program": "our DFT code", "known_error": "In our tests on over 100 crystals, our DFT code's and VASP's mean charges of an element differed by 0.01 e in the median, and by about 0.3 e at most, in perchlorates, where our DFT code's match a calculation with all the electrons."}, "notes": ["Sites are numbered by element in the order of the structure's list, and are given only where an element's atoms differ by 0.05 e or more.", "A Bader charge is not an oxidation state: in a salt it's usually smaller, and in an alloy it also counts how the atoms share the space.", "Our own script averages the atoms' charges, and gives any maximum of the density on a bond between two like atoms of a non-metal or metalloid to those atoms.", "Electrons between the atoms, as in an electride, count as an atom's unless the density has a maximum there.", "The remaining notes are on the crystal's structure and ground state.", "Without a U, r²SCAN can turn an insulating sulfide or selenide with moments into a metal, as r²SCAN did GaV₄S₈ in our tests, though most such metals had no gap in HSE06 either.", "r²SCAN can give a metal moments that are too large, or that the real one lacks, and can choose the wrong order."], "structure": {"cell": {"a": 11.213}, "sites": [["Ag", "24f", 0.2439, 0, 0], ["Mn", "4c", 0.25, 0.25, 0.25], ["Ge", "4d", 0.75, 0.75, 0.75], ["S", "16e", 0.1386, 0.1386, 0.1386], ["S", "16e", 0.6352, 0.6352, 0.6352]], "relaxed_in": "r²SCAN", "starting_structure": "a calculated one, made by putting other elements into a structure from the Materials Project or the Crystallography Open Database and relaxing it with the learned potential PET-OMat"}, "values": {"mean_charges_e": {"Ag": 0.49, "Mn": 1.22, "Ge": 1.43, "S": -0.7}, "charges_of_unlike_sites_e": {"S1": -0.67, "S2": -0.73}, "mean_basin_volumes_Å3": {"Ag": 21.4, "Mn": 11.2, "Ge": 13.0, "S": 25.0}}, "ground_state": {"method": "r²SCAN", "program": "our DFT code", "energy_above_hull_meV_per_atom": 82, "magnetic_order": "ferromagnetic"}, "run_times": {"this_property": ["Our DFT code, r²SCAN single point with Bader charges (16 atoms, 676 k-points, spin-polarised): 2.1 min on 16 vCPUs (AMD EPYC)."]}}